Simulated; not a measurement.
{"title": "an adsorbed RuCl taking Cl from the terrace, and leaving as RuCl₂, on Ru(0001) with 1 Cl on the cell's terrace", "sort": "a metal adatom's uptake of a ligand, and its desorption", "process": "chemical etching, by neutral molecules or atoms in a vacuum, with no ions, light or solvent", "equation": "*RuCl + *Cl → RuCl₂(g)", "notation": "A star marks an atom or group that is bound to the metal, and (g) one molecule in the gas. The adatom is written with every ligand that touches it, whether or not that also touches the terrace.", "surface": "Ru(0001), with one Ru adatom as *RuCl, and 1 further Cl on the terrace in each cell (1.0 per nm²). A learned potential relaxed 240 arrangements, and DFT 3 of the lowest that have just those ligands on the adatom, a further Cl near it and a whole terrace. The lowest that kept those ligands and the terrace in DFT is used, and another form may be lower.", "series": [{"series": "A metal's adatom takes a ligand from the terrace and desorbs (the element that it takes: Cl; the atoms of that element that it already has: 1; its other ligands, which are O atoms: 0; the atoms of that element on the cell's terrace: 1)", "what_changes": "the metal and its face", "here": "Ru on Ru(0001)"}, {"series": "A metal's adatom takes a ligand from the terrace and desorbs (the metal and its face: Ru on Ru(0001); the atoms of that element that it already has: 1; its other ligands, which are O atoms: 0; the atoms of that element on the cell's terrace: 1)", "what_changes": "the element that it takes", "here": "Cl"}, {"series": "A metal's adatom takes a ligand from the terrace and desorbs (the metal and its face: Ru on Ru(0001); the element that it takes: Cl; its other ligands, which are O atoms: 0; the atoms of that element on the cell's terrace: 1)", "what_changes": "the atoms of that element that it already has", "here": 1}, {"series": "A metal's adatom takes a ligand from the terrace and desorbs (the metal and its face: Ru on Ru(0001); the element that it takes: Cl; the atoms of that element that it already has: 1; the atoms of that element on the cell's terrace: 1)", "what_changes": "its other ligands, which are O atoms", "here": 0}, {"series": "A metal's adatom takes a ligand from the terrace and desorbs (the metal and its face: Ru on Ru(0001); the element that it takes: Cl; the atoms of that element that it already has: 1; its other ligands, which are O atoms: 0)", "what_changes": "the atoms of that element on the cell's terrace", "here": 1}], "method": {"slab": "The slab was cut from the bulk crystal, with 4 atomic layers. The lowest 2 are held at the bulk's places. For this record DFT relaxed all but the 32 held atoms of the slab's 67 (Ru₆₅Cl₂), in a periodic cell of 10.79 by 10.79 Å at 120° (1.01 nm²) that is 22.5 Å high.", "dft": "Plane-wave PAW DFT, with a cutoff of 510 eV (around which the plane waves fade out), a 3×3 mesh of k-points shifted from Γ by 0.5 and 0.5 of a step, Gaussian smearing of 0.2 eV and a dipole correction. Each gas is one molecule in a box, at the same cutoff. Structures were converged on r²SCAN+rVV10's own forces, to 0.03 eV/Å unless a doubt says otherwise, by our optimiser, in which a learned potential only chooses the next point. Each energy is then a single point with a search for lower electronic states, magnetic ones included. The values in rev-vdW-DF2 and RPBE are such single points on r²SCAN+rVV10's structures, and not those methods' own minima or saddles. RPBE has no dispersion term, so can put a state that dispersion binds, as it does a large adsorbed molecule, far too high.", "search": "Paths were searched with the potential PET-MAD (PET-MAD-S 1.6, learned from r²SCAN without spin), with D3(BJ) added. From 2 choices of reacting atoms it relaxed 96 poses with the bonds half made, tried to climb from 3 of them to saddles, and drove the bonds from 10 other starts, and found 12 paths, repeats included. The choices were of these sorts: with Cl pulled along the terrace; with Cl pulled off the terrace. 5 of the lowest paths were then tried in DFT. The record gives the lowest, preferring those without side reactions. Each saddle has a negative curvature in DFT, and was followed down on both sides. A lower path, or another reaction altogether, may exist. Beside those counts, a second search from 23 new starts, with another learned potential, offered DFT two further paths. A further search with the first potential set a terrace's Cl down all around the group, and pulled it in from 4 places where it came to rest. That gave no path, or none that looked clearly better, for DFT to follow. The path leaves out a move of over 1 Å on the terrace. So a learned potential tried 260 hops, turns and uptakes, in search of a whole route, with any minima that the terrace's symmetry or an exchange of like atoms relates taken as one. DFT sized 1 route, by a few steps of relaxation at new minima, and across the proposed modes of new saddles.", "zero_point_terms": "They are harmonic, from the vibrations of 9 atoms at and around the reacting bonds, with all the others held.", "warnings": "The optimiser's points go through the program's interface for dynamics, which can warn of a trajectory's energy whenever the search jumps to an unrelated structure. A real change of electronic state at a given structure shows against its single point, and is then listed as a doubt."}, "known_errors": ["This sort of step hasn't been checked against measurements. In a related check of 14 measured bonds of H, O, Cl and I atoms to metals, r²SCAN+rVV10 overbound by a mean 12% (28% in the four with a halogen), where RPBE erred by 5%.", "In 25 such steps whose site and path were searched again, from other seeds and harder, the barrier moved by a mean 0.09 eV (16%). It fell by 0.1 to 0.2 eV in four, and rose by 0.1 to 0.5 eV in six. ", "Energies are electronic ones, extrapolated to no smearing, with no zero-point, thermal or entropy terms and no spin–orbit coupling. They hold for this slab and coverage, and the slab's size wasn't varied for this case.", "The adatom stands for one that a step edge, an ion or earlier etching has supplied, and the cost of making it isn't included. Real metals often etch through a thicker reacted layer, or as dimers and trimers, which weren't calculated."], "doubts": ["The leaving molecule has an open shell, for which semilocal DFT without spin–orbit coupling is less sure. That bears only on the energies to the gas."], "reacting_bonds": {"mechanism_searched": "The adatom binds one more Cl, which may also stay bound to the terrace. The path ends at the adsorbed RuCl₂, if that has a minimum, and the desorption is then given only as an energy.", "bonds_to_form": ["Ru65–Cl67"], "bonds_free_to_break_or_stay": ["Ru53–Cl67", "Ru57–Cl67", "Ru56–Cl67"]}, "outcome": "One saddle was found on the path. The step's largest rise is from the surface before the step to the products apart. The barrier counts from before a move of 2.3 Å to the path's start, whose own saddle wasn't located. At the path's end the new ligand is on 1 terrace atom.", "values": [{"quantity": "barrier", "definition": "The energy of the saddle less that of the surface before the step. The path itself starts 0.37 eV above the latter, and no saddle between those two was converged.", "eV": {"r²SCAN+rVV10": 0.56, "rev-vdW-DF2": 0.59, "RPBE": 0.79}, "agreement": "The slab's 2 methods with dispersion span 0.03 eV, or 5% of r²SCAN+rVV10's value.", "zero_point_term_to_add_eV": {"r²SCAN+rVV10": -0.01}}, {"quantity": "reverse barrier", "definition": "The energy of the saddle less that of the path's end.", "eV": {"r²SCAN+rVV10": 0.39, "rev-vdW-DF2": 0.38, "RPBE": 0.44}, "agreement": "The slab's 2 methods with dispersion span 0.01 eV, or 3% of r²SCAN+rVV10's value.", "zero_point_term_to_add_eV": {"r²SCAN+rVV10": -0.01}}, {"quantity": "largest rise", "definition": "Each method's own largest rise from one state to a later one, between the reactants and the products, among the states that it calculated. In r²SCAN+rVV10 it's from the surface before the step to the products apart.", "eV": {"r²SCAN+rVV10": 5.22, "rev-vdW-DF2": 5.5, "RPBE": 3.94}, "agreement": "The slab's 2 methods with dispersion span 0.28 eV, or 5% of r²SCAN+rVV10's value.", "zero_point_term_to_add_eV": {"r²SCAN+rVV10": -0.05}}, {"quantity": "reaction energy", "definition": "The energy of the products apart less that of the surface before the step. It's negative where the step releases energy. The surface after was relaxed from this path's end, and may not be in its lowest form.", "eV": {"r²SCAN+rVV10": 5.22, "rev-vdW-DF2": 5.5, "RPBE": 3.94}, "agreement": "The slab's 2 methods with dispersion agree on the sign, and span 0.28 eV, or 5% of r²SCAN+rVV10's value. RPBE, without dispersion, has the same sign as r²SCAN+rVV10.", "zero_point_term_to_add_eV": {"r²SCAN+rVV10": -0.05}}, {"quantity": "reaction energy before anything leaves", "definition": "The energy of the path's end less that of the surface before the step. The path's end may not be the adsorbed product's lowest form.", "eV": {"r²SCAN+rVV10": 0.17, "rev-vdW-DF2": 0.22, "RPBE": 0.35}, "agreement": "The slab's 2 methods with dispersion agree on the sign, and span 0.05 eV, or 29% of r²SCAN+rVV10's value. RPBE, without dispersion, has the same sign as r²SCAN+rVV10.", "zero_point_term_to_add_eV": {"r²SCAN+rVV10": 0.0}}, {"quantity": "desorption energy of what leaves", "definition": "The energy of the products apart less that of the path's end. It includes the surface's relaxation afterwards, and no barrier to it was searched for. The path's end may not be the adsorbed product's lowest form.", "eV": {"r²SCAN+rVV10": 5.05, "rev-vdW-DF2": 5.28, "RPBE": 3.58}, "agreement": "The slab's 2 methods with dispersion agree on the sign, and span 0.23 eV, or 5% of r²SCAN+rVV10's value. RPBE, without dispersion, has the same sign as r²SCAN+rVV10.", "zero_point_term_to_add_eV": {"r²SCAN+rVV10": -0.05}}], "rate_constants": {"about": "log₁₀ of rates in s⁻¹ over one saddle at one site, by harmonic transition-state theory. Each takes its method's energies, and r²SCAN+rVV10's quantum vibrations of the atoms that the zero-point terms cover, with those under 50 cm⁻¹ raised to that. The spread is that of the methods with dispersion. It isn't the whole error, since tunnelling, other paths, anharmonic motion and the other atoms' entropy are left out. None is given where a barrier is too low for the theory, or from a molecule that the method binds by under 3kT. They haven't been checked against measurements, and aren't rates of growth or etching.", "tables": [{"of": "From the surface before the step over the saddle. The products lie above this saddle, so the whole step can be far slower.", "rates": [{"celsius": 25, "log10_per_second": {"r²SCAN+rVV10": 3.2, "rev-vdW-DF2": 2.6, "RPBE": -0.7}, "spread_in_decades": 0.6}, {"celsius": 250, "log10_per_second": {"r²SCAN+rVV10": 7.2, "rev-vdW-DF2": 6.9, "RPBE": 5.0}, "spread_in_decades": 0.3}, {"celsius": 600, "log10_per_second": {"r²SCAN+rVV10": 9.4, "rev-vdW-DF2": 9.2, "RPBE": 8.0}, "spread_in_decades": 0.2}]}, {"of": "Backwards from the path's end over the saddle.", "rates": [{"celsius": 25, "log10_per_second": {"r²SCAN+rVV10": 6.2, "rev-vdW-DF2": 6.4, "RPBE": 5.4}, "spread_in_decades": 0.2}, {"celsius": 250, "log10_per_second": {"r²SCAN+rVV10": 9.0, "rev-vdW-DF2": 9.1, "RPBE": 8.5}, "spread_in_decades": 0.1}, {"celsius": 600, "log10_per_second": {"r²SCAN+rVV10": 10.5, "rev-vdW-DF2": 10.5, "RPBE": 10.2}, "spread_in_decades": 0.0}]}]}, "notes": ["A separate search found no form of the adsorbed product that lies more than 0.05 eV below the path's end in r²SCAN+rVV10."], "states": {"about": "All of these are r²SCAN+rVV10's, unless a key names another method. An atom's number is its place in the cell, and a bonded neighbour is any atom within about 1.3 times the sum of the covalent radii, which at a saddle can be a mere contact. Energies count from the surface before the step, with any arriving gas far away. An imaginary wavenumber is from DFT's curvature along a direction that the optimiser's model gave, so its size is a lower limit. Atoms' moments are Hirshfeld's. Where a molecule has no bound empty level, its LUMO is a state of its box. A d band's centre is taken from 10 eV below the Fermi level to 5 eV above. The dipole is the whole cell's, and is positive where its positive end is on top.", "in_order": [{"state": "the surface before the step", "is": "a minimum", "energy_eV": 0.0, "lengths_Å": {"Ru65–Cl67": 4.18, "Ru53–Cl67": 2.5, "Ru57–Cl67": 2.47, "Ru56–Cl67": 2.45}, "bonded_neighbours_Å": {"Ru53": "Cl67 2.50, 9 Ru at 2.57 to 2.75", "Ru56": "Cl67 2.45, 9 Ru at 2.58 to 2.74", "Ru57": "Cl67 2.47, 9 Ru at 2.59 to 2.74", "Ru65": "Cl66 2.21, Ru58 2.36, Ru59 2.37, Ru54 2.39", "Cl67": "Ru56 2.45, Ru57 2.47, Ru53 2.50"}, "bader_charges_e": {"Ru53": 0.1, "Ru56": 0.09, "Ru57": 0.08, "Ru65": 0.26, "Cl67": -0.47}, "work_function_eV": 5.59, "d_band_centres_from_the_fermi_level_eV": {"Ru53": -1.74, "Ru56": -1.78, "Ru57": -1.77, "Ru65": -1.67}, "dipole_e_Å": -0.24}, {"state": "the path's start", "is": "a minimum", "energy_eV": 0.37, "lengths_Å": {"Ru65–Cl67": 3.83, "Ru53–Cl67": 2.49, "Ru57–Cl67": 2.49, "Ru56–Cl67": 2.45}, "other_bonds_since_the_reactants": "Ru59–Cl66 formed"}, {"state": "the saddle", "is": "a saddle", "energy_eV": 0.56, "lengths_Å": {"Ru65–Cl67": 2.98, "Ru53–Cl67": 2.42, "Ru57–Cl67": 2.51, "Ru56–Cl67": 3.03}, "angles_deg": {"Ru53–Cl67–Ru65": 68, "Ru57–Cl67–Ru65": 94, "Ru56–Cl67–Ru65": 126}, "imaginary_wavenumber_per_cm": 95, "bonded_neighbours_Å": {"Ru53": "Cl67 2.42, 10 Ru at 2.62 to 3.03", "Ru56": "9 Ru at 2.54 to 2.73", "Ru57": "Cl67 2.51, 9 Ru at 2.58 to 2.72", "Ru65": "Ru58 2.27, Ru54 2.35, Ru59 2.74, Ru53 3.03, Cl66 2.31", "Cl67": "Ru53 2.42, Ru57 2.51"}, "bader_charges_e": {"Ru53": 0.07, "Ru56": 0.01, "Ru57": 0.08, "Ru65": 0.28, "Cl67": -0.51}, "work_function_eV": 4.92, "dipole_e_Å": 0.13, "other_bonds_since_the_reactants": "Ru59–Cl66 formed"}, {"state": "the path's end", "is": "a minimum", "energy_eV": 0.17, "lengths_Å": {"Ru65–Cl67": 2.32, "Ru53–Cl67": 2.45, "Ru57–Cl67": 3.72, "Ru56–Cl67": 3.85}, "bonded_neighbours_Å": {"Ru53": "Cl67 2.45, 10 Ru at 2.61 to 3.02", "Ru56": "9 Ru at 2.55 to 2.73", "Ru57": "9 Ru at 2.56 to 2.74", "Ru65": "Cl66 2.30, Cl67 2.32, Ru54 2.34, Ru58 2.34, Ru59 2.89, Ru53 3.02", "Cl67": "Ru65 2.32, Ru53 2.45"}, "bader_charges_e": {"Ru53": 0.09, "Ru56": -0.04, "Ru57": -0.03, "Ru65": 0.4, "Cl67": -0.49}, "work_function_eV": 5.04, "dipole_e_Å": 0.07, "other_bonds_since_the_reactants": "Ru59–Cl66 formed, and Ru59–Ru65 parted"}, {"state": "the surface after the step", "is": "a minimum", "bonded_neighbours_Å": {"Ru53": "9 Ru at 2.57 to 2.70", "Ru56": "9 Ru at 2.57 to 2.70", "Ru57": "9 Ru at 2.57 to 2.70"}, "bader_charges_e": {"Ru53": -0.06, "Ru56": -0.06, "Ru57": -0.06}, "work_function_eV": 5.15, "dipole_e_Å": 0.02}, {"state": "the leaving gas", "is": "a molecule of RuCl₂", "lengths_Å": {"Ru65–Cl67": 2.23}, "bonded_neighbours_Å": {"Ru65": "Cl66 2.23, Cl67 2.23", "Cl67": "Ru65 2.23"}, "bader_charges_e": {"Ru65": 1.02, "Cl67": -0.51}, "moments_muB": {"molecule": 4.0, "Ru65": 3.38, "Cl66": 0.31, "Cl67": 0.31}, "homo_lumo_gap_eV": {"r²SCAN+rVV10": 1.46}}]}, "structures": {"about": "Positions in Å of the reacting groups and the atoms that hold them, with the vacuum along +z. The minima and saddles are r²SCAN+rVV10's. The slab is periodic in its plane, so two bonded atoms may be printed a cell apart.", "the path's start": "Ru53 4.04 0.78 12.36; Ru54 2.52 3.04 12.35; Ru56 5.39 -1.56 12.31; Ru57 6.75 0.78 12.32; Ru58 5.55 3.07 12.36; Ru59 4.04 5.55 12.41; Ru65 4.05 3.52 14.04; Cl66 4.04 5.69 14.88; Cl67 5.42 -0.05 14.25", "the saddle": "Ru53 4.03 0.78 12.37; Ru54 2.51 3.04 12.35; Ru56 5.39 -1.59 12.30; Ru57 6.74 0.78 12.34; Ru58 5.57 3.08 12.31; Ru59 4.04 5.50 12.42; Ru65 4.11 3.30 14.05; Cl66 4.13 5.46 14.87; Cl67 5.32 0.60 14.40", "the path's end": "Ru53 4.04 0.75 12.38; Ru54 2.53 3.07 12.35; Ru56 5.40 -1.58 12.30; Ru57 6.78 0.77 12.30; Ru58 5.56 3.07 12.35; Ru59 4.04 5.50 12.39; Ru65 4.04 3.20 14.13; Cl66 4.04 5.40 14.81; Cl67 4.04 0.99 14.82"}, "run_times": ["search for an adatom's site with the learned potential PET-MAD and D3(BJ), 2 runs (67 atoms): 493 to 601 s each on 16 vCPUs (AMD EPYC).", "r²SCAN+rVV10 relaxation, with the learned potential PET-MAD choosing the steps, 7 runs (64 to 67 atoms): 91 to 449 s each on 16 vCPUs (AMD EPYC, Intel Xeon, Intel Xeon Platinum 8488C).", "r²SCAN+rVV10 single point, with a search for lower electronic states, 10 runs (64 to 67 atoms): 427 to 1,729 s each on 16 vCPUs (AMD EPYC, Intel Xeon).", "r²SCAN+rVV10 relaxations of a molecule in the DFT code, from several shapes and spins (3 atoms): 1,335 s on 8 vCPUs (AMD EPYC).", "search for the step's paths with the learned potential PET-MAD and D3(BJ) (67 atoms): 916 s on 16 vCPUs (AMD EPYC).", "starts for a second search with the learned potential PET-MAD and D3(BJ) (67 atoms): 275 s on 8 vCPUs (AMD EPYC).", "searches for saddles and their ends with a learned potential, and not DFT, 6 runs (67 atoms): 49 to 96 s each on one shared H100.", "single points on a second search's paths with the learned potential PET-MAD and D3(BJ) (67 atoms): 39 s on 4 vCPUs (AMD EPYC).", "r²SCAN+rVV10 search for saddles and their ends in the DFT code, with the learned potential PET-MAD choosing the steps (67 atoms): 15,615 s on 16 vCPUs (AMD EPYC).", "r²SCAN+rVV10 relaxation of a molecule in the DFT code, with the learned potential PET-MAD choosing the steps, 2 runs (3 atoms): 97 to 190 s each on 8 vCPUs (AMD EPYC, Intel Xeon).", "r²SCAN+rVV10 single point of a molecule in the DFT code, with a search for lower electronic states, 2 runs (3 atoms): 40 to 107 s each on 8 vCPUs (AMD EPYC, Intel Xeon).", "rev-vdW-DF2 single point of a molecule in the DFT code, with a search for lower electronic states (3 atoms): 53 s on 8 vCPUs (AMD EPYC).", "RPBE single point of a molecule in the DFT code, with a search for lower electronic states (3 atoms): 55 s on 8 vCPUs (Intel Xeon).", "rev-vdW-DF2 single point, with a search for lower electronic states, 2 runs (67 atoms): 266 to 321 s each on 16 vCPUs (AMD EPYC, Intel Xeon 6975P-C).", "RPBE single point, with a search for lower electronic states, 2 runs (67 atoms): 248 to 1,172 s each on 16 vCPUs (AMD EPYC, Intel Xeon).", "rev-vdW-DF2 single points on 3 structures in the DFT code, with a search for lower electronic states (67 atoms): 622 s on 16 vCPUs (AMD EPYC).", "RPBE single points on 3 structures in the DFT code, with a search for lower electronic states (67 atoms): 1,602 s on 16 vCPUs (Intel Xeon).", "r²SCAN+rVV10 force constants by finite differences in the DFT code, 4 runs (64 to 67 atoms): 1,582 to 4,016 s each on 16 vCPUs (Intel Xeon).", "r²SCAN+rVV10 force constants by finite differences in the DFT code (3 atoms): 348 s on 8 vCPUs (Intel Xeon).", "search for paths from an adatom's other sides with the learned potential PET-MAD and D3(BJ) (67 atoms): 769 s on 16 vCPUs (AMD EPYC).", "relaxations with a learned potential, and not DFT (67 atoms): 1 s on one shared H100.", "r²SCAN+rVV10 rough relaxation of a proposed saddle across its mode in the DFT code, with the learned potential PET-MAD choosing the steps (67 atoms): 276 s on 16 vCPUs (Intel Xeon)."]}